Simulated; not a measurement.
{"formula": "Sr2ZnSbAs", "space_group": "Cmc2_1", "property": "infrared spectrum", "method": {"name": "r²SCAN+rVV10, from the harmonic vibrations at Γ and the Born charges, with the response to a field in r²SCAN", "program": "dft", "known_error": "In our tests of r²SCAN on 200 measured infrared and Raman lines of 41 crystals, half of the frequencies were within 1.6% and nine in ten within 7%, soft ones worst, but no intensity was compared with a measurement."}, "notes": ["By symmetry, the optical modes are 5A2, seen in Raman spectra alone; and 9A1 + 4B1 + 9B2, seen in both Raman and infrared spectra.", "Only a few kinds of bond are examined in naming a mode's motion, so it may also stretch others.", "The lines are at their harmonic, transverse frequencies. Stability away from Γ wasn't calculated. Intensities are areas, averaged over directions and for a mole of the formula as it's written. A relative one has the largest as 100, and is null where symmetry forbids the line. Brackets give the direction of the field that is absorbed. Only the main shares of the kinetic energy are given.", "The values leave out spin–orbit coupling."], "caution": "The crystal's structure or ground state is in some doubt; see the notes after the results.", "structure": {"cell": {"a": 4.412, "b": 18.491, "c": 7.268}, "sites": [["Sr", "4a", 0, 0.0122, 0], ["Sr", "4a", 0, 0.1946, 0.2496], ["Zn", "4a", 0, 0.3747, 0.0809], ["Sb", "4a", 0, 0.1657, 0.7494], ["As", "4a", 0, 0.428, 0.7753]], "relaxed_in": "r²SCAN+rVV10", "starting_structure": "a calculated one, made by putting other elements into a structure from the Materials Project or the Crystallography Open Database and relaxing it with the learned potential PET-OMat"}, "values": {"infrared_active_lines": 22, "strongest_line_cm-1": 154, "its_intensity_km_per_mol": 284, "total_intensity_km_per_mol": 1118, "highest_polar_longitudinal_frequency_cm-1": 242, "lines": [{"frequency_cm-1": 50, "symmetry": "A1 (∥ c)", "relative_intensity": 4, "raman_active": true, "kinetic_energy": "Sr 60%, Zn 28%"}, {"frequency_cm-1": 53, "symmetry": "B2 (∥ b)", "relative_intensity": 2, "raman_active": true, "kinetic_energy": "Zn 37%, Sb 31%, Sr 22%"}, {"frequency_cm-1": 65, "symmetry": "A2", "relative_intensity": null, "raman_active": true, "kinetic_energy": "Sb 57%, Zn 32%"}, {"frequency_cm-1": 74, "symmetry": "A1 (∥ c)", "relative_intensity": 7, "raman_active": true, "kinetic_energy": "Sr 41%, Sb 35%, As 20%"}, {"frequency_cm-1": 80, "symmetry": "A1 (∥ c)", "relative_intensity": 6, "raman_active": true, "kinetic_energy": "Zn 59%, Sr 27%"}, {"frequency_cm-1": 81, "symmetry": "B1 (∥ a)", "relative_intensity": 0, "raman_active": true, "kinetic_energy": "Sr 49%, Sb 26%"}, {"frequency_cm-1": 82, "symmetry": "A2", "relative_intensity": null, "raman_active": true, "kinetic_energy": "Sr 84%"}, {"frequency_cm-1": 85, "symmetry": "B2 (∥ b)", "relative_intensity": 0, "raman_active": true, "kinetic_energy": "Sr 54%, Sb 31%"}, {"frequency_cm-1": 95, "symmetry": "A2", "relative_intensity": null, "raman_active": true, "kinetic_energy": "Sr 89%"}, {"frequency_cm-1": 96, "symmetry": "A1 (∥ c)", "relative_intensity": 19, "raman_active": true, "kinetic_energy": "Sr 48%, Sb 35%"}, {"frequency_cm-1": 99, "symmetry": "B1 (∥ a)", "relative_intensity": 3, "raman_active": true, "kinetic_energy": "Sr 76%"}, {"frequency_cm-1": 101, "symmetry": "B2 (∥ b)", "relative_intensity": 4, "raman_active": true, "kinetic_energy": "Zn 40%, Sb 34%, Sr 24%"}, {"frequency_cm-1": 108, "symmetry": "A1 (∥ c)", "relative_intensity": 9, "raman_active": true, "kinetic_energy": "Sr 85%"}, {"frequency_cm-1": 110, "symmetry": "B2 (∥ b)", "relative_intensity": 7, "raman_active": true, "kinetic_energy": "Sb 35%, As 28%, Sr 24%"}, {"frequency_cm-1": 121, "symmetry": "A1 (∥ c)", "relative_intensity": 6, "raman_active": true, "kinetic_energy": "Sb 41%, Sr 31%, As 18%"}, {"frequency_cm-1": 131, "symmetry": "B2 (∥ b)", "relative_intensity": 58, "raman_active": true, "kinetic_energy": "Sr 58%, As 36%"}, {"frequency_cm-1": 142, "symmetry": "B2 (∥ b)", "relative_intensity": 28, "raman_active": true, "kinetic_energy": "Sr 86%"}, {"frequency_cm-1": 144, "symmetry": "A1 (∥ c)", "relative_intensity": 9, "raman_active": true, "kinetic_energy": "Sr 40%, As 38%"}, {"frequency_cm-1": 144, "symmetry": "A2", "relative_intensity": null, "raman_active": true, "kinetic_energy": "As 85%"}, {"frequency_cm-1": 150, "symmetry": "B2 (∥ b)", "relative_intensity": 1, "raman_active": true, "kinetic_energy": "As 37%, Sb 29%, Zn 23%"}, {"frequency_cm-1": 153, "symmetry": "A1 (∥ c)", "relative_intensity": 14, "raman_active": true, "kinetic_energy": "As 43%, Sr 25%, Sb 21%"}, {"frequency_cm-1": 154, "symmetry": "B1 (∥ a)", "relative_intensity": 100, "raman_active": true, "kinetic_energy": "As 66%, Sr 33%"}, {"frequency_cm-1": 179, "symmetry": "B2 (∥ b)", "relative_intensity": 3, "raman_active": true, "kinetic_energy": "Sr 80%"}, {"frequency_cm-1": 188, "symmetry": "B1 (∥ a)", "relative_intensity": 47, "raman_active": true, "kinetic_energy": "Zn 65%, Sb 34%"}, {"frequency_cm-1": 190, "symmetry": "A2", "relative_intensity": null, "raman_active": true, "kinetic_energy": "Zn 64%, Sb 34%"}, {"frequency_cm-1": 227, "symmetry": "A1 (∥ c)", "relative_intensity": 52, "raman_active": true, "kinetic_energy": "Zn 57%, As 37%", "motion": "stretches Zn–As"}, {"frequency_cm-1": 227, "symmetry": "B2 (∥ b)", "relative_intensity": 14, "raman_active": true, "kinetic_energy": "Zn 57%, As 41%", "motion": "stretches Zn–As"}]}, "ground_state": {"method": "r²SCAN+rVV10", "program": "dft", "energy_above_hull_meV_per_atom": 2, "magnetic_order": "none"}, "notes_on_the_results": {"notes": ["The Born charges, as means over directions and each element's atoms, are 2.33 for Sr, 1.45 for Zn, −2.85 for Sb and −3.26 for As. A line's dipole needn't follow from the mean Born charges, since their principal values run from 1.98 to 3.02 for Sr and from 0.29 to 2.26 for Zn.", "The remaining notes are on the crystal's structure and ground state.", "In r²SCAN+rVV10, a gap as narrow as this crystal's is often half the real one, or less."]}, "run_times": {"this_property": ["r²SCAN+rVV10 finite-difference Γ-point phonons with their ground state (10 atoms, 120 k-points): 81 s on 16 vCPUs (AMD EPYC).", "r²SCAN DFPT permittivity and Born charges with their ground state (10 atoms, 120 k-points, 630-point k-mesh for the density and further k-points of its own for the field's response): 1.9 min on 16 vCPUs (AMD EPYC).", "Together these used 52 vCPU-minutes."]}}